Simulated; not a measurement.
{"formula": "Sr2Bi2O5", "space_group": "P2_1/m", "property": "point defect", "of": {"defect": "Sn on Bi's site", "site": ["Bi", "2e", 0.617, 0.25, 0.0364]}, "method": {"name": "DD-RSH-CAM supercell at one k-point, with the atoms held where r²SCAN left them after a search in PBEsol, and corrected for its size", "program": "VASP 6.6.1, with our DFT code for the band gap and the permittivities, and pydefect 0.10.1 for the correction", "known_error": "Seventeen donors' levels were 0.19 eV from measured ones on average, but the six deeper than 0.1 eV were 0.4 off and the worst 1.7."}, "notes": ["Only the nearest neighbours are listed, so longer bonds may be left out.", "In our tests on nine oxides of Zn, Cd or main-group metals, DD-RSH-CAM's gap was always wider than the measured one, by 0.7 eV on average. So this gap may be too wide, and levels may lie nearer one edge or both than is given."], "caution": "Some of these results are doubtful; see the notes after them.", "values": {"host_band_gap_eV": 4.07, "stable_charges": [1, -1], "transition_levels": [{"charges": "+1/-1", "above_valence_band_eV": 2.7, "below_conduction_band_eV": 1.37}]}, "structure": {"cell": {"a": 7.433, "b": 6.186, "c": 7.666, "beta": 104.49}, "sites": [["Sr", "2e", 0.1058, 0.25, 0.1495], ["Sr", "2e", 0.1325, 0.25, 0.6579], ["Bi", "2e", 0.617, 0.25, 0.0364], ["Bi", "2e", 0.6333, 0.25, 0.5256], ["O", "2e", 0.5162, 0.25, 0.7518], ["O", "4f", 0.1719, 0.5106, 0.4091], ["O", "4f", 0.1865, 0.5106, 0.9276]], "relaxed_in": "r²SCAN", "starting_structure": "a calculated one from the Materials Project"}, "ground_state": {"method": "r²SCAN", "program": "our DFT code", "energy_above_hull_meV_per_atom": 0, "magnetic_order": "none"}, "notes_on_the_results": {"notes": ["Charges from +1 to −1 were calculated, in a supercell of 54 atoms whose images lie 9.7 Å apart. There, at one mean-value k-point, away from Γ, VASP relaxed ten defect structures with PBEsol, and then, with r²SCAN, the best at each charge that the defect held. A relaxation stops, often at its first step in the second functional, once it is predicted to gain under 4 meV more in the first or 8 meV in the second, and that gain is counted. One that runs out of steps may have up to 50 meV left. The size correction (after Kumagai and Oba) uses a static permittivity of 8.6 to 10.5 by axis. Of two sites it is on the one that is lowest at a charge of −1, by 0.02 eV in PBEsol. Its other charges were started only there, and on another site its levels may differ.", "VASP then ran DD-RSH-CAM on three of the defect's structures and on the perfect cell, with the atoms held. Those are the states that were stable in r²SCAN or might become so, and the hybrid hasn't tested any other charge. The valence-band top is the perfect cell's highest level, moved by r²SCAN's step from its k-point to the true top, and the gap of 4.1 eV is DD-RSH-CAM's by our DFT code. These values leave out spin–orbit coupling, which narrows the ground state's gap by 0.06 eV. DD-RSH-CAM's share of exact exchange falls from 100% at short range to 24% at long range, which is the inverse of the crystal's electronic permittivity, and is half way between at 0.4 Å.", "As the Fermi level rises through the gap, the defect's charge goes from +1 to −1. (+1/−1) lies 2.70 eV above the valence-band top and 1.37 eV below the conduction-band bottom. It takes more than one electron at once (negative U), and there the charge 0 lies 0.28 eV higher.", "Counting from the valence-band top, the study from r²SCAN's energies, in HSE06's gap of 3.2 eV, has (+1/−1) at 1.93 eV. That puts (+1/−1) 1.28 eV below HSE06's conduction-band bottom.", "At a charge of −1, it has 3 O at 2.02 to 2.12 Å, where Bi had 3 O at 2.05 to 2.12 Å. At a charge of +1, it has 5 O at 2.00 to 2.15 Å, where Bi had 3 O at 2.05 to 2.12 Å, and lies 0.5 Å off the site, and 2 O atoms have moved 1.0 to 1.1 Å towards the defect's site.", "At a charge of 0, DD-RSH-CAM leaves a force of 0.9 eV/Å, net of any in the perfect cell, on an atom of a localised state that misses being stable by 0.28 eV, so that state might gain up to some tenths of an eV by relaxing.", "The remaining notes are on the crystal's structure and ground state.", "Without spin–orbit coupling, a wide gap in r²SCAN of an oxide of Bi is typically within about 10% of the measured edge of absorption."]}, "run_times": {"this_property": ["Our DFT code, r²SCAN DFPT permittivity and Born charges with their ground state (18 atoms, 48 k-points, further k-points of its own for the field's response): 42 s on 16 vCPUs (AMD EPYC).", "Our DFT code, RPA@r²SCAN dielectric matrix at one q-point with its ground state (18 atoms, 2 k-points, 1,424 empty bands, 150 eV screening cutoff): 42 s on 16 vCPUs (AMD EPYC).", "Our DFT code, DD-RSH-CAM single point (18 atoms, 24 k-points): 1.8 min on 16 vCPUs (AMD EPYC).", "Our DFT code, DD-RSH-CAM's screened stand-in single point with band energies (18 atoms, 24 k-points, bands at 3 k-points): 2.1 min on 16 vCPUs (AMD EPYC).", "Our DFT code, r²SCAN single point (18 atoms, 24 k-points): 19 s on 4 vCPUs (Intel Xeon Platinum 8259CL).", "Our DFT code, HSE06 single point with band energies (18 atoms, 24 k-points, bands at 3 k-points): 1.8 min on 16 vCPUs (AMD EPYC).", "Our DFT code, r²SCAN single point with band energies (18 atoms, 75 k-points, bands at 4 k-points): 19 s on 4 vCPUs (AMD EPYC).", "Our DFT code, r²SCAN DFPT Γ-point phonons, permittivity and Born charges with their ground state (18 atoms, 48 k-points, further k-points of its own for the field's response): 92 s on 16 vCPUs (AMD EPYC).", "pydefect, finite-size charge corrections, 11 runs: 2 to 3 s each on 4 vCPUs, summing to 26 s.", "Its runs, timed or not, include those on the perfect crystal, and the semilocal search for the defect's structures."]}}